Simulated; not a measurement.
{"formula": "Ca4MgSi2N6", "space_group": "Fddd", "property": "point defect", "of": {"defect": "Li on Ca's site", "site": ["Ca", "16g", 0.125, 0.125, 0.4729]}, "method": {"name": "r²SCAN supercell at one k-point, searched from several starting structures in PBEsol, corrected for its size, and set against HSE06's band edges", "program": "VASP 6.6.1, with our DFT code for the band edges and the permittivity, and pydefect 0.10.1 for the correction", "known_error": "Twenty-four acceptors' levels were 0.26 eV from measured ones on average, and mostly too deep, and localised holes were up to 0.8 eV too deep; formation energies were 0.5 eV off for Schottky and Frenkel pairs, nearly all in halides, and a like calculation of neutral oxygen vacancies was 0.8 eV off."}, "notes": ["The remaining notes are on the crystal's structure and ground state.", "The gap in r²SCAN is typically 20 to 30% too narrow, by our tests."], "caution": "Some of these results are doubtful; see the notes after them.", "values": {"host_band_gap_eV": 3.65, "stable_charges": [0, -1], "further_charges_may_be_stable": true, "transition_levels": [{"charges": "0/-1", "above_valence_band_eV": 0.44, "below_conduction_band_eV": 3.2, "kind": "hole localised at the defect"}], "formation_energy_with_fermi_level_at_valence_band_top_eV": {"0": 2.2, "-1": 2.64}, "formation_energy_with_fermi_level_in_mid_gap_eV": 0.82, "growth_for_these_energies": {"favours_the_defect": "most", "chemical_potentials_from_elements_at_0_K_eV": {"Li": -0.57, "Ca": -1.25}, "in_equilibrium_with": ["N₂ gas at 1000 K and 1 bar", "solid CaMg₃SiN₄ from the Materials Project", "solid LiCa₃Si₂N₅ from the Materials Project", "solid Li₄Ca₂MgSi₂N₆ from the Materials Project"]}, "unpaired_electrons": {"0": 1, "-1": 0}}, "structure": {"origin_choice": 2, "cell": {"a": 7.559, "b": 9.624, "c": 19.273}, "sites": [["Ca", "16g", 0.125, 0.125, 0.2876], ["Ca", "16g", 0.125, 0.125, 0.4729], ["Mg", "8a", 0.125, 0.125, 0.125], ["Si", "16e", 0.4682, 0.125, 0.125], ["N", "16f", 0.125, 0.4852, 0.125], ["N", "32h", 0.0884, 0.371, 0.4481]], "relaxed_in": "r²SCAN", "starting_structure": "a guess, made by putting other elements into another crystal's structure, and relaxing or resizing it with learned potentials"}, "ground_state": {"method": "r²SCAN", "program": "our DFT code", "energy_above_hull_meV_per_atom": 0, "magnetic_order": "none"}, "notes_on_the_results": {"notes": ["Charges from +1 to −1 were calculated, in a supercell of 78 atoms whose images lie 9.6 Å apart. There, at one mean-value k-point, away from Γ, VASP relaxed ten defect structures with PBEsol, and then, with r²SCAN, the best at each charge that the defect held. A relaxation stops, often at its first step in the second functional, once it is predicted to gain under 4 meV more in the first or 8 meV in the second, and that gain is counted. One that runs out of steps may have up to 50 meV left. The size correction (after Kumagai and Oba) uses a static permittivity of 13 to 35 by axis. Of two sites it is on the one that is lowest at a charge of −1, by 0.22 eV in PBEsol. Its other charges were started only there, and on another site its levels may differ.", "Aligned by the mean electrostatic potential, HSE06's valence-band top lies 0.52 eV below r²SCAN's, and its conduction-band bottom 0.07 eV above r²SCAN's, whose gap is 3.05 eV with the supercell's settings. Unless it is said below, a deep level stays put while those edges move, so its depth changes by that edge's shift.", "At the level (0/−1) the hole is localised on and around one N (one with 3 Ca and 2 Si neighbours). Its energy is taken from the orbital that it empties, in the distorted cell with that orbital filled, since r²SCAN would spread it out, and moves with the valence-band top from r²SCAN to HSE06. In our tests holes that spread this far over their neighbours came out 0.2 to 0.3 eV too deep in a cell of the usual size. It isn't known whether the defect can turn positive, since no starting structure put a second hole into the first one's distortion.", "At a charge of −1, it has 6 N at 2.33 to 2.92 Å, where Ca had 6 N at 2.43 to 2.87 Å. At a charge of 0 the defect has the localised hole. 39% of its orbital is on one N, with 31% in all on two more N nearby. The first N's 2 bonds to Si, of 1.78 Å, lengthen by 0.01 Å, and its 3 bonds to Ca, of 2.70 to 2.78 Å, lengthen by between 0.03 and 0.13 Å.", "The following capture's numbers are only for information, and aren't settled, since the carrier is loosely trapped, and in GaN such a one's emission came out 0.8 eV too low. At a charge of 0 the defect can capture an electron from the conduction-band bottom, which frees 3.20 eV. The atoms then move, by 1.5 amu^½ Å in mass-weighted distance, and give 0.61 eV to phonons, so the emission peaks at 2.60 eV. Of that relaxation, 0.28 eV is the correction for the cell's size, mostly for the ions' polarisation beyond it. The motion and its forces are only those within the cell. By the forces that set off that motion, the phonons' mean energy is 66 meV, and so the Huang–Rhys factor is 9.2. That makes the band 0.47 eV wide at half its height in the cold, and 0.51 eV at 300 K. The two states' parabolas cross 2.8 eV up, which is the classical barrier to capture without light. Any error in HSE06's gap passes into these energies.", "By this method a hole also traps itself in the perfect crystal, by perhaps 0.16 eV, so no more than the rest of its depth binds it to the defect.", "N₂ is taken as no richer than at 1000 K and 1 bar, and all else is at 0 K. With the Fermi level less than 1.00 eV below the conduction-band bottom its energy is below zero, so it would form until it had pushed the Fermi level back.", "Only the nearest neighbours are listed, so longer bonds may be left out. HSE06 often makes so wide a gap too narrow, by a few tenths of an eV or, in the widest, by over 2 eV, so levels may lie further from one edge or both than is given, and one just inside the true gap may be missed. The edges' error also passes into the formation energies of charged states, and of those with a shallow or localised carrier."]}, "run_times": {"this_property": ["Our DFT code, r²SCAN single point (26 atoms, 32 k-points): 11 s on 4 vCPUs (AMD EPYC).", "Our DFT code, HSE06 single point with band energies (26 atoms, 3×3×3 k-mesh, bands at 4 k-points): 97 s on 16 vCPUs (AMD EPYC).", "Our DFT code, r²SCAN single point with band energies (26 atoms, 63 k-points, bands at 4 k-points): 18 s on 4 vCPUs (AMD EPYC).", "Our DFT code, r²SCAN DFPT Γ-point phonons, permittivity and Born charges with their ground state (26 atoms, 32 k-points, further k-points of its own for the field's response): 43 s on 16 vCPUs (AMD EPYC).", "pydefect, finite-size charge corrections, 16 runs: 2 to 5 s each on 4 vCPUs (AMD EPYC), summing to 49 s.", "Its runs, timed or not, include those on the perfect crystal, and any on an element, but not those behind its hull of competing phases."]}}